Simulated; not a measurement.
{"material": "β-In₀.₂₅Ga₁.₇₅O₃/β-AlIn₀.₅Ga₀.₅O₃ on β-In₀.₂₅Ga₁.₇₅O₃(−201)", "family": "junctions of β-Ga₂O₃'s alloys", "design": {"substrate": "beta-In0.25Ga1.75O3", "face": "-201", "first": "beta-In0.25Ga1.75O3", "second": "beta-AlIn0.5Ga0.5O3"}, "junction": "β-In₀.₂₅Ga₁.₇₅O₃/β-AlIn₀.₅Ga₀.₅O₃ on β-In₀.₂₅Ga₁.₇₅O₃(−201)", "structure": "β-gallia", "substrate": "β-In₀.₂₅Ga₁.₇₅O₃", "face": "(−201)", "method": {"program": "dft", "version": "0.2.0 for most permittivities and relaxations of superlattices", "settings": "PAW at 520 eV. Each layer is relaxed in r²SCAN as a strained bulk crystal. Its band edges are those of a dielectric-dependent hybrid, which is PBE0 with its share of exact exchange set once to the inverse of the layer's electronic permittivity in r²SCAN. r²SCAN adds the shifts from a finer k-mesh and from spin–orbit coupling. The potentials at the atoms of an r²SCAN superlattice line up the two layers, whose middles are held while the interfaces relax, and the barriers are the mean of its two interfaces'."}, "check_against_measurements": {"summary": "The barrier for electrons was compared with 10 measured junctions of β-(Al,Ga)₂O₃ on β-Ga₂O₃ (Bhuiyan et al., 2020, 2021 and 2023; Wakabayashi et al., 2018), each a valence offset from photoemission plus measured gaps, with up to 52% Al, which was rounded to eighths. Its mean error was 0.07 eV in a value and 0.12 eV in a change between two junctions, but nine of the ten come from one laboratory and are uncertain by 0.15 to 0.2 eV, and four are on (100), which isn't offered here since its calculated value depends by up to 0.2 eV on where the alloy's cell is cut. The barrier for holes, on which the type of alignment rests, failed its check, and the face's effect, alloys with In or more Al, other substrates and the gaps are unchecked.", "properties": {"barrier for electrons": {"bar": "met", "least_change_taken_as_resolved": "0.2 eV"}}, "failed": {"barrier for holes": "an error in a change of 0.133 eV, against a bar of 0.06 and 0.125 for predicting no change"}}, "warnings": "An alloy is one small ordered cell, the interfaces are undoped, and the atoms don't vibrate. Whether a layer could be grown, or would relax its strain, separate or take another structure, is untested.", "definitions": "The barrier for electrons is the second layer's conduction edge less the first's, and that for holes is the first's valence edge less the second's. Of the four methods, the last is the result, and the only one that the check against measurements speaks of. The substrate only sets the lattice in the plane. Strain is positive under tension, against a lattice that in an alloy is interpolated linearly between calculated ones.", "barriers_from_the_first_layer_into_the_second_eV": {"r²SCAN": {"electrons": 0.358, "holes": -0.221}, "HSE06": {"electrons": 0.282, "holes": -0.204}, "dielectric-dependent hybrid": {"electrons": 0.375, "holes": -0.009}, "that hybrid with spin–orbit coupling": {"electrons": 0.375, "holes": -0.009}}, "calculated_alignment": "between straddling and staggered, as one barrier is under 0.1 eV", "layers": [{"material": "β-In₀.₂₅Ga₁.₇₅O₃", "is_an_ordered_model_of_an_alloy": true, "strains_along_the_cell_vectors_in_the_plane_percent": [0.0, 0.0], "principal_strains_in_the_plane_percent": [-0.0, 0.0], "strain_along_the_growth_percent": 0.03, "mean_bonds_A": {"In–O": 2.142, "Ga–O": 2.011, "Ga–O in tetrahedra": 1.848}, "electronic_permittivity_r2scan": 3.82, "share_of_exact_exchange": 0.262, "orbitals_of_the_edges_r2scan": {"valence": {"O 2p": 0.982, "Ga 4p": 0.007, "Ga 3d": 0.006}, "conduction": {"O 2s": 0.308, "O 2p": 0.014, "In 5s": 0.106, "Ga 4s": 0.559, "Ga 4p": 0.011}}, "gap_eV": {"r²SCAN": 2.783, "HSE06": 3.915, "dielectric-dependent hybrid": 4.756, "that hybrid with spin–orbit coupling": 4.757}, "structure_before_relaxing_A": {"symbols": ["O", "O", "O", "O", "O", "O", "O", "O", "O", "O", "O", "O", "In", "Ga", "Ga", "Ga", "Ga", "Ga", "Ga", "Ga"], "cell": [[14.995654, 0.0, 0.0], [0.0, 3.086, 0.0], [3.46135, 0.0, 4.729733]], "positions": [[3.345361, 0.0, 1.026352], [10.843188, 1.543, 1.026352], [13.282868, 0.0, 1.040541], [5.785041, 1.543, 1.040541], [8.355102, 0.0, 1.253379], [15.852929, 1.543, 1.253379], [10.101902, 0.0, 3.476354], [2.604075, 1.543, 3.476354], [5.174136, 0.0, 3.689192], [12.671963, 1.543, 3.689192], [15.111643, 0.0, 3.703381], [7.613816, 1.543, 3.703381], [5.11929, 0.0, 0.028378], [12.617117, 1.543, 0.028378], [13.337713, 0.0, 4.701355], [5.839886, 1.543, 4.701355], [14.978665, 0.0, 1.820947], [7.480838, 1.543, 1.820947], [3.478339, 0.0, 2.908786], [10.976166, 1.543, 2.908786]]}, "structure_after_relaxing_A": {"symbols": ["O", "O", "O", "O", "O", "O", "O", "O", "O", "O", "O", "O", "In", "Ga", "Ga", "Ga", "Ga", "Ga", "Ga", "Ga"], "cell": [[14.995654, 0.0, 0.0], [0.0, 3.086, 0.0], [3.481851, 0.0, 4.731256]], "positions": [[3.206685, -0.0, 1.059394], [10.903146, 1.543, 0.997963], [13.280183, -0.0, 1.02944], [5.880425, 1.543, 1.167697], [8.443379, 0.0, 1.260191], [15.778235, 1.543, 1.264427], [10.295207, 0.0, 3.406928], [2.577216, 1.543, 3.489884], [5.056504, -0.0, 3.746156], [12.752542, 1.543, 3.714278], [15.132689, -0.0, 3.696684], [7.507068, 1.543, 3.657412], [5.129507, -0.0, -0.009239], [12.626587, 1.543, 0.000212], [13.410438, 0.0, 4.715072], [5.731563, 1.543, 4.720733], [14.944267, -0.0, 1.82943], [7.576245, 1.543, 1.7968], [3.408294, -0.0, 2.919248], [11.134867, 1.543, 2.84985]]}}, {"material": "β-AlIn₀.₅Ga₀.₅O₃", "is_an_ordered_model_of_an_alloy": true, "strains_along_the_cell_vectors_in_the_plane_percent": [0.11, 0.59], "principal_strains_in_the_plane_percent": [0.11, 0.59], "strain_along_the_growth_percent": -0.09, "mean_bonds_A": {"In–O": 2.138, "Al–O": 1.981, "Al–O in tetrahedra": 1.793, "Ga–O in tetrahedra": 1.836}, "electronic_permittivity_r2scan": 3.44, "share_of_exact_exchange": 0.29, "orbitals_of_the_edges_r2scan": {"valence": {"O 2p": 0.969, "Al 3p": 0.019}, "conduction": {"O 2s": 0.265, "O 2p": 0.127, "In 5s": 0.237, "In 5p": 0.02, "Al 3s": 0.105, "Al 3p": 0.01, "Ga 4s": 0.232}}, "gap_eV": {"r²SCAN": 2.92, "HSE06": 3.993, "dielectric-dependent hybrid": 5.121, "that hybrid with spin–orbit coupling": 5.123}, "structure_before_relaxing_A": {"symbols": ["O", "O", "O", "O", "O", "O", "O", "O", "O", "O", "O", "O", "In", "Al", "In", "Al", "Al", "Ga", "Al", "Ga"], "cell": [[14.995654, 0.0, 0.0], [0.0, 3.086, 0.0], [3.434155, 0.0, 4.682639]], "positions": [[3.33946, 0.0, 1.016133], [10.837287, 1.543, 1.016133], [13.276885, 0.0, 1.030181], [5.779058, 1.543, 1.030181], [8.347895, 0.0, 1.240899], [15.845722, 1.543, 1.240899], [10.081913, 0.0, 3.44174], [2.584086, 1.543, 3.44174], [5.152923, 0.0, 3.652459], [12.65075, 1.543, 3.652459], [15.090349, 0.0, 3.666507], [7.592522, 1.543, 3.666507], [5.119127, 0.0, 0.028096], [12.616954, 1.543, 0.028096], [13.310681, 0.0, 4.654543], [5.812854, 1.543, 4.654543], [14.968194, 0.0, 1.802816], [7.470368, 1.543, 1.802816], [3.461614, 0.0, 2.879823], [10.959441, 1.543, 2.879823]]}, "structure_after_relaxing_A": {"symbols": ["O", "O", "O", "O", "O", "O", "O", "O", "O", "O", "O", "O", "In", "Al", "In", "Al", "Al", "Ga", "Al", "Ga"], "cell": [[14.995654, 0.0, 0.0], [0.0, 3.086, 0.0], [3.477395, 0.0, 4.688126]], "positions": [[3.125138, -0.0, 1.123619], [11.148257, 1.543, 0.995233], [13.492451, 0.0, 0.895655], [5.748735, 1.543, 1.167079], [8.288952, -0.0, 1.328807], [15.790538, 1.543, 1.263085], [10.184097, 0.0, 3.359318], [2.682511, 1.543, 3.425041], [4.980598, -0.0, 3.792471], [12.724314, 1.543, 3.521047], [15.347911, 0.0, 3.564506], [7.324792, 1.543, 3.692893], [4.995129, -0.0, 0.006631], [12.824632, 1.543, -0.036105], [13.47792, 0.0, 4.681494], [5.648417, 1.543, 4.724231], [15.060675, 0.0, 1.766229], [7.412541, 1.543, 1.843201], [3.412374, -0.0, 2.921897], [11.060508, 1.543, 2.844925]]}}], "superlattice": {"thicknesses_A": {"β-AlIn₀.₅Ga₀.₅O₃": 14.1, "β-In₀.₂₅Ga₁.₇₅O₃": 14.2}, "atoms_held": [1, 4, 7, 10, 13, 16, 19, 22, 25, 28, 31, 34, 37, 40, 43, 46, 49, 52, 55, 58, 61, 64, 67, 70, 73, 76, 79, 82, 85, 88, 91, 94, 97, 100, 103, 106, 109, 112, 115, 118], "structure_before_relaxing_A": {"symbols": ["O", "O", "O", "O", "O", "O", "O", "O", "O", "O", "O", "O", "O", "O", "O", "O", "O", "O", "O", "O", "O", "O", "O", "O", "O", "O", "O", "O", "O", "O", "O", "O", "O", "O", "O", "O", "In", "In", "In", "Al", "Al", "Al", "In", "In", "In", "Al", "Al", "Al", "Al", "Al", "Al", "Ga", "Ga", "Ga", "Al", "Al", "Al", "Ga", "Ga", "Ga", "O", "O", "O", "O", "O", "O", "O", "O", "O", "O", "O", "O", "O", "O", "O", "O", "O", "O", "O", "O", "O", "O", "O", "O", "O", "O", "O", "O", "O", "O", "O", "O", "O", "O", "O", "O", "In", "In", "In", "Ga", "Ga", "Ga", "Ga", "Ga", "Ga", "Ga", "Ga", "Ga", "Ga", "Ga", "Ga", "Ga", "Ga", "Ga", "Ga", "Ga", "Ga", "Ga", "Ga", "Ga"], "cell": [[14.995654, 0.0, 0.0], [0.0, 3.086, 0.0], [5.882084, 0.0, 28.258146]], "positions": [[3.125138, 0.0, 1.123619], [6.602533, 0.0, 5.811745], [10.079928, 0.0, 10.499871], [11.148257, 1.543, 0.995233], [14.625652, 1.543, 5.683359], [3.107393, 1.543, 10.371485], [13.492451, 0.0, 0.895655], [1.974192, 0.0, 5.583781], [5.451587, 0.0, 10.271907], [5.748735, 1.543, 1.167079], [9.22613, 1.543, 5.855205], [12.703525, 1.543, 10.543331], [8.288952, 0.0, 1.328807], [11.766347, 0.0, 6.016933], [15.243742, 0.0, 10.705059], [0.794884, 1.543, 1.263085], [4.272279, 1.543, 5.951211], [7.749674, 1.543, 10.639337], [10.184097, 0.0, 3.359318], [13.661492, 0.0, 8.047444], [17.138887, 0.0, 12.73557], [2.682511, 1.543, 3.425041], [6.159906, 1.543, 8.113167], [9.637301, 1.543, 12.801293], [4.980598, 0.0, 3.792471], [8.457993, 0.0, 8.480597], [11.935388, 0.0, 13.168723], [12.724314, 1.543, 3.521047], [16.201709, 1.543, 8.209173], [4.68345, 1.543, 12.897299], [15.347911, 0.0, 3.564506], [3.829652, 0.0, 8.252632], [7.307047, 0.0, 12.940758], [7.324792, 1.543, 3.692893], [10.802187, 1.543, 8.381019], [14.279582, 1.543, 13.069145], [4.995129, 0.0, 0.006631], [8.472524, 0.0, 4.694757], [11.949919, 0.0, 9.382883], [18.706716, 1.543, 28.222041], [1.306373, 1.543, 4.652021], [4.783768, 1.543, 9.340147], [13.47792, 0.0, 4.681494], [1.959661, 0.0, 9.36962], [5.437056, 0.0, 14.057746], [5.648417, 1.543, 4.724231], [9.125812, 1.543, 9.412357], [12.603207, 1.543, 14.100483], [15.060675, 0.0, 1.766229], [3.542416, 0.0, 6.454355], [7.019811, 0.0, 11.142481], [7.412541, 1.543, 1.843201], [10.889936, 1.543, 6.531327], [14.367331, 1.543, 11.219453], [3.412374, 0.0, 2.921897], [6.889769, 0.0, 7.610023], [10.367164, 0.0, 12.298149], [11.060508, 1.543, 2.844925], [14.537903, 1.543, 7.533051], [3.019644, 1.543, 12.221177], [13.63887, 0.0, 15.123772], [17.120721, 0.0, 19.855028], [5.606918, 0.0, 24.586284], [6.339677, 1.543, 15.062341], [9.821528, 1.543, 19.793597], [13.303379, 1.543, 24.524853], [8.716714, 0.0, 15.093818], [12.198565, 0.0, 19.825074], [15.680416, 0.0, 24.55633], [16.31261, 1.543, 15.232075], [4.798807, 1.543, 19.963331], [8.280658, 1.543, 24.694587], [3.87991, 0.0, 15.324569], [7.361761, 0.0, 20.055825], [10.843612, 0.0, 24.787081], [11.214766, 1.543, 15.328805], [14.696617, 1.543, 20.060061], [18.178468, 1.543, 24.791317], [5.731738, 0.0, 17.471306], [9.213589, 0.0, 22.202562], [12.69544, 0.0, 26.933818], [13.009401, 1.543, 17.554262], [16.491252, 1.543, 22.285518], [19.973103, 1.543, 27.016774], [15.488689, 0.0, 17.810534], [18.97054, 0.0, 22.54179], [7.456737, 0.0, 27.273046], [8.189073, 1.543, 17.778656], [11.670924, 1.543, 22.509912], [15.152775, 1.543, 27.241168], [10.56922, 0.0, 17.761062], [14.051071, 0.0, 22.492318], [17.532922, 0.0, 27.223574], [17.939253, 1.543, 17.72179], [6.42545, 1.543, 22.453046], [9.907301, 1.543, 27.184302], [15.561692, 0.0, 14.055139], [4.047889, 0.0, 18.786395], [7.52974, 0.0, 23.517651], [8.063118, 1.543, 14.06459], [11.544969, 1.543, 18.795846], [15.02682, 1.543, 23.527102], [8.846969, 0.0, 18.77945], [12.32882, 0.0, 23.510706], [15.810671, 0.0, 28.241962], [16.163748, 1.543, 18.785111], [19.645599, 1.543, 23.516367], [8.131796, 1.543, 28.247623], [10.380798, 0.0, 15.893808], [13.862649, 0.0, 20.625064], [17.3445, 0.0, 25.35632], [18.00843, 1.543, 15.861178], [6.494627, 1.543, 20.592434], [9.976478, 1.543, 25.32369], [13.840479, 0.0, 16.983626], [17.32233, 0.0, 21.714882], [5.808527, 0.0, 26.446138], [6.571398, 1.543, 16.914228], [10.053249, 1.543, 21.645484], [13.5351, 1.543, 26.37674]]}, "structure_after_relaxing_A": {"symbols": ["O", "O", "O", "O", "O", "O", "O", "O", "O", "O", "O", "O", "O", "O", "O", "O", "O", "O", "O", "O", "O", "O", "O", "O", "O", "O", "O", "O", "O", "O", "O", "O", "O", "O", "O", "O", "In", "In", "In", "Al", "Al", "Al", "In", "In", "In", "Al", "Al", "Al", "Al", "Al", "Al", "Ga", "Ga", "Ga", "Al", "Al", "Al", "Ga", "Ga", "Ga", "O", "O", "O", "O", "O", "O", "O", "O", "O", "O", "O", "O", "O", "O", "O", "O", "O", "O", "O", "O", "O", "O", "O", "O", "O", "O", "O", "O", "O", "O", "O", "O", "O", "O", "O", "O", "In", "In", "In", "Ga", "Ga", "Ga", "Ga", "Ga", "Ga", "Ga", "Ga", "Ga", "Ga", "Ga", "Ga", "Ga", "Ga", "Ga", "Ga", "Ga", "Ga", "Ga", "Ga", "Ga"], "cell": [[14.995654, 0.0, 0.0], [0.0, 3.086, 0.0], [5.882084, 0.0, 28.258146]], "positions": [[3.215017, 0.0, 1.12474], [6.602533, 0.0, 5.811745], [10.079118, -0.0, 10.483988], [10.983998, 1.543, 0.959967], [14.625652, 1.543, 5.683359], [3.10785, 1.543, 10.364941], [13.393895, -0.0, 0.947829], [1.974192, 0.0, 5.583781], [5.437995, -0.0, 10.256377], [5.877746, 1.543, 1.149522], [9.22613, 1.543, 5.855205], [12.693909, 1.543, 10.544999], [8.463647, 0.0, 1.261393], [11.766347, 0.0, 6.016933], [15.239716, -0.0, 10.691151], [0.730786, 1.543, 1.263727], [4.272279, 1.543, 5.951211], [7.746398, 1.543, 10.63839], [10.195539, 0.0, 3.401714], [13.661492, 0.0, 8.047444], [17.145972, -0.0, 12.719646], [2.680712, 1.543, 3.413004], [6.159906, 1.543, 8.113167], [9.685916, 1.543, 12.778027], [4.986804, 0.0, 3.80012], [8.457993, 0.0, 8.480597], [11.960393, 0.0, 13.136468], [12.701273, 1.543, 3.497154], [16.201709, 1.543, 8.209173], [4.686636, 1.543, 12.898745], [15.337741, -0.0, 3.56636], [3.829652, 0.0, 8.252632], [7.251228, -0.0, 12.910748], [7.359094, 1.543, 3.646999], [10.802187, 1.543, 8.381019], [14.304704, 1.543, 13.0543], [5.106626, 0.0, -0.008993], [8.472524, 0.0, 4.694757], [11.954364, -0.0, 9.36692], [18.572508, 1.543, 28.292353], [1.306373, 1.543, 4.652021], [4.77188, 1.543, 9.322956], [13.458268, -0.0, 4.666205], [1.959661, 0.0, 9.36962], [5.401891, -0.0, 14.088721], [5.659868, 1.543, 4.712327], [9.125812, 1.543, 9.412357], [12.622478, 1.543, 14.061188], [14.994837, -0.0, 1.776658], [3.542416, 0.0, 6.454355], [6.998857, -0.0, 11.112375], [7.565932, 1.543, 1.781095], [10.889936, 1.543, 6.531327], [14.366581, 1.543, 11.205105], [3.427486, 0.0, 2.931922], [6.889769, 0.0, 7.610023], [10.403041, 0.0, 12.263616], [11.021844, 1.543, 2.813972], [14.537903, 1.543, 7.533051], [3.030799, 1.543, 12.212403], [13.55218, -0.0, 15.120576], [17.120721, 0.0, 19.855028], [5.608694, 0.0, 24.600023], [6.513641, 1.543, 15.106101], [9.821528, 1.543, 19.793597], [13.308579, 1.543, 24.530243], [8.823077, 0.0, 15.024197], [12.198565, 0.0, 19.825074], [15.696501, 0.0, 24.569878], [16.183685, 1.543, 15.244189], [4.798807, 1.543, 19.963331], [8.287729, 1.543, 24.692979], [3.705883, -0.0, 15.390282], [7.361761, 0.0, 20.055825], [10.847366, 0.0, 24.796545], [11.276762, 1.543, 15.327549], [14.696617, 1.543, 20.060061], [18.177541, 1.543, 24.786216], [5.718594, -0.0, 17.439396], [9.213589, 0.0, 22.202562], [12.701865, 0.0, 26.947512], [13.015755, 1.543, 17.569023], [16.491252, 1.543, 22.285518], [19.930438, 1.543, 27.026097], [15.486988, -0.0, 17.800697], [18.97054, 0.0, 22.54179], [7.437952, 0.0, 27.308843], [8.210679, 1.543, 17.801284], [11.670924, 1.543, 22.509912], [15.172668, 1.543, 27.237161], [10.577412, 0.0, 17.757865], [14.051071, 0.0, 22.492318], [17.596596, 0.0, 27.253018], [17.909154, 1.543, 17.765672], [6.42545, 1.543, 22.453046], [9.889024, 1.543, 27.194542], [15.45671, -0.0, 14.061954], [4.047889, 0.0, 18.786395], [7.525033, 0.0, 23.530586], [8.204116, 1.543, 13.984263], [11.544969, 1.543, 18.795846], [15.039456, 1.543, 23.543941], [8.867346, 0.0, 18.797718], [12.32882, 0.0, 23.510706], [15.857807, 0.0, 28.217378], [16.151356, 1.543, 18.801375], [19.645599, 1.543, 23.516367], [8.11659, 1.543, 28.295435], [10.445268, 0.0, 15.885267], [13.862649, 0.0, 20.625064], [17.366616, 0.0, 25.386593], [17.851848, 1.543, 15.925863], [6.494627, 1.543, 20.592434], [9.977, 1.543, 25.334249], [13.831484, -0.0, 16.97056], [17.32233, 0.0, 21.714882], [5.783351, -0.0, 26.475857], [6.606562, 1.543, 16.955625], [10.053249, 1.543, 21.645484], [13.540175, 1.543, 26.38572]]}}, "run_times": ["r²SCAN relaxation of a strained layer in the DFT code, 2 runs (20 atoms): 21 to 70 s each on 16 vCPUs (AMD EPYC, Intel Xeon).", "r²SCAN bands and permittivity of a strained layer in the DFT code, 2 runs (20 atoms): 36 to 94 s each on 16 vCPUs (AMD EPYC, Intel Xeon).", "r²SCAN, HSE06, dielectric-dependent hybrid and spin–orbit levels of a strained layer in the DFT code, 2 runs (20 atoms): 50 to 138 s each on 16 vCPUs (Intel Xeon).", "r²SCAN relaxation of the superlattice (120 atoms): 83 s on 16 vCPUs (AMD EPYC)."]}